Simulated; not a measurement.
{"formula": "CrP2", "space_group": "C2/m", "property": "plasma frequency and Fermi velocity", "method": {"name": "r²SCAN", "program": "The DFT code and BoltzTraP2 26.3.1", "known_error": "In our tests on 28 metals, its plasma frequencies missed the measured ones by 13% in the median and were mostly too high, most of all in the magnets Fe and FeSn, at 1.7 and 2.6 times the measured."}, "notes": ["BoltzTraP2 interpolated the bands from 713 irreducible k-points. The sums over the Fermi surface are at 300 K, without spin–orbit coupling. The plasma frequency is Drude's, unscreened. All electrons are taken to have one mean free path λ, which isn't calculated. Correlations that make electrons heavier are left out.", "The remaining notes are on the crystal's structure and ground state.", "The measured crystal that matches it was made under high pressure, and may be only metastable at normal pressure.", "A real form can lie above another if it is made at high pressure or temperature. DFT can also misrank two forms, as r²SCAN puts rutile above anatase, and hcp Co above bcc.", "r²SCAN puts the magnetic metals Cr, Fe and Co too low in energy beside many of their compounds, so one that has been made can seem unstable, most of all where that element is among its competing phases."], "caution": "The crystal's structure or ground state is in some doubt; see the notes after the results.", "values": {"plasma_frequency_eV": 2.2, "rms_fermi_velocity_1e5_m_per_s": 3.4, "resistivity_times_mean_free_path_1e-16_ohm_m2": 36.6, "lowest_plasma_frequency_eV": 1.51, "highest_plasma_frequency_eV": 3.03, "resistivity_times_mean_free_path_along_best_axis_1e-16_ohm_m2": 20.4, "resistivity_times_mean_free_path_along_worst_axis_1e-16_ohm_m2": 63.3}, "structure": {"cell": {"a": 8.132, "b": 3.008, "c": 7.054, "beta": 119.44}, "sites": [["Cr", "4i", 0.1578, 0, 0.2047], ["P", "4i", 0.1447, 0, 0.5289], ["P", "4i", 0.3985, 0, 0.0963]], "relaxed_in": "r²SCAN", "starting_structure": "a measured one from the Crystallography Open Database"}, "ground_state": {"method": "r²SCAN", "program": "dft", "energy_above_hull_meV_per_atom": 79, "magnetic_order": "none"}, "notes_on_the_results": {"notes": ["The plasma frequency is 3.03 eV at 14° from c, 1.73 at 14° from the normal to the bc plane and 1.51 along b, with a root mean square of 2.20.", "The resistivity times λ is 20.4 × 10⁻¹⁶ Ω m² at 8° from c, 58.9 along b and 63.3 at 8° from the normal to the bc plane, with a harmonic mean of 36.6.", "The remaining notes are on the crystal's structure and ground state.", "Another structure of this formula, one built by analogy with a form of CrSb₂, in space group Pnnm, lies 68 meV per atom below the crystal."]}, "run_times": {"this_property": ["r²SCAN single point with band energies, 3 runs (6 atoms, 675 k-points): from 5 s (bands at 295 k-points) to 8 s (bands at 713 k-points) on 16 vCPUs (AMD EPYC), summing to 18 s.", "BoltzTraP2, band interpolation and Boltzmann transport, 2 runs (6 atoms, 2 bands): 3 s (295 irreducible k-points) and 3 s (713 irreducible k-points) on 4 vCPUs (AMD EPYC).", "Together these used 5.2 vCPU-minutes."]}}